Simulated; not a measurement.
{"formula": "Ag2MnSiSe4", "space_group": "I-42m", "property": "band gap", "method": {"name": "HSE06, without phonons or spin–orbit coupling", "program": "dft", "known_error": "In our tests on eight chalcogenides of divalent manganese, HSE06 missed the measured gap by 0.3 eV on average, and was about 1 eV too narrow in the one oxide."}, "notes": ["Whether the gap is direct is judged in the zone of the magnetic cell, which is twice as large as the crystal's primitive cell and folds its bands.", "The remaining notes are on the crystal's structure and ground state.", "r²SCAN+rVV10 can choose the wrong magnetic order, or give one to a crystal that really has none."], "values": {"band_gap_eV": 1.84, "gap_type": "indirect, but nearly direct", "least_direct_gap_eV": 1.86}, "structure": {"cell": {"a": 5.687, "c": 12.095}, "sites": [["Ag", "4d", 0, 0.5, 0.25], ["Mn", "2a", 0, 0, 0], ["Si", "2b", 0, 0, 0.5], ["Se", "8i", 0.2301, 0.2301, 0.3887]], "relaxed_in": "r²SCAN+rVV10", "starting_structure": "a calculated one from the Alexandria database"}, "ground_state": {"method": "r²SCAN+rVV10", "program": "dft", "energy_above_hull_meV_per_atom": 43, "band_gap_eV": 1.2, "magnetic_order": "antiferromagnetic"}, "notes_on_the_results": {"notes": ["The remaining notes are on the crystal's structure and ground state.", "Another structure of this formula, one from the Materials Project in space group Pmn2_1, lies 17 meV per atom below the crystal."]}, "run_times": {"this_property": ["HSE06 single point with band energies (16 atoms, 25 k-points, bands at 6 k-points, spin-polarised): 76 s on 16 vCPUs (AMD EPYC)."]}}